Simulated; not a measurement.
{"formula": "MnAu2Zn", "space_group": "Fm-3m", "property": "magnetic ground state among collinear orders", "method": {"name": "r²SCAN", "program": "dft", "known_error": "On metals of V to Ni other than oxides and halides in our tests, it told rightly whether a magnet has a net moment or is an antiferromagnet in 82 of 96, made strong magnets' net moments 14% too large on average, and gave moments to 13 of 22 that have no magnetic order. Its competing phases and elements may have used one too. Put on one zero, their energies agreed within 0.13 meV per atom in nine of ten, but about one magnetic run in fifty ended in another state."}, "notes": ["The moments are spins alone, and a site's is that within a sphere whose radius is about 0.4 of its atom's shortest bond.", "The values with spin–orbit coupling rest on a further run, with no atom moved and the spins started along c. All the others leave it out.", "Moments that are too large can reverse the polarisation's sign, as they do in iron.", "In our tests r²SCAN made most magnetic metals' net moments too large, a few by over half. A weak moment can be several times too large, and even a large one may not be real."], "caution": "Some of these results are doubtful; see the notes after them.", "values": {"magnetic_order": "ferromagnetic", "kind_of_order_is_decided_in_this_method": true, "net_moment_μB_per_formula_unit": 4.3, "magnetisation_T": 0.78, "site_moments_μB": {"Mn": 4.17, "Au": 0.04}, "spin_polarisation_at_fermi_level_percent": -23, "with_spin_orbit": {"sizes_of_spin_moments_μB": {"Mn": 4.16}, "net_spin_moment_μB_per_formula_unit": 4.27}, "without_it_on_the_same_k_points": {"sizes_of_spin_moments_μB": {"Mn": 4.17}, "net_spin_moment_μB_per_formula_unit": 4.29}, "list_of_orders": [{"order": "parallel spins", "energy_meV_per_magnetic_atom": 0}, {"order": "spins opposed in 1/4 of the Mn–Mn pairs at 4.49 Å and half at 6.36 Å", "energy_meV_per_magnetic_atom": 19.3}, {"order": "spins opposed in half of the Mn–Mn pairs at 4.49 Å and all at 6.36 Å", "energy_meV_per_magnetic_atom": 36}, {"order": "spins opposed in 2/3 of the Mn–Mn pairs at 4.49 Å and 1/3 at 6.36 Å", "energy_meV_per_magnetic_atom": 38}]}, "measured": ["Measured on Au2MnZn (B2, Pm-3m): saturation moment per atom 1.15 μB."], "structure": {"cell": {"a": 6.353}, "sites": [["Mn", "4a", 0, 0, 0], ["Au", "8c", 0.25, 0.25, 0.25], ["Zn", "4b", 0.5, 0.5, 0.5]], "relaxed_in": "r²SCAN", "starting_structure": "a calculated one from the Alexandria database"}, "ground_state": {"method": "r²SCAN", "program": "dft", "energy_above_hull_meV_per_atom": 9}, "notes_on_the_results": {"notes": ["By their coarse meshes of k-points, the list's energies can be several meV off.", "The polarisation is averaged over about 0.1 eV, and is negative since it favours the minority spin.", "This is the lowest state found from five collinear starts. The list's distances and energies, per Mn, are from rougher runs with fewer k-points, on the structure relaxed from parallel spins. With the two compared states relaxed and with the full k-points, the best other state of short period lies 30 meV per Mn higher. An order that turns over less often, as with two layers up and two down, lies closer to parallel spins, at +14.4 meV per Mn with the full k-points, but isn't counted as the best other state. The list leaves out further states, from +43 up."]}}